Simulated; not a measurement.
{"property": "adsorption energy", "adsorbate": "BiPh3", "adsorbate_name": "triphenylbismuth", "adsorbate_formula": "C18H15Bi", "surface": "bare Cu(111)", "series": ["Adsorption of compounds of Bi on bare Cu(111), changing the ligands", "Adsorption of BiPh3 on the metals, nitrides and oxides that meet in selective deposition, changing the surface"], "definition": "The energy of the slab with one adsorbate, less those of the relaxed clean slab and the free adsorbate, so that a negative one means binding. It has no zero-point, thermal or spin–orbit term.", "method": "Plane-wave PAW DFT, with a dipole correction and Gaussian smearing of 0.2 eV, extrapolated to none. r²SCAN+rVV10 relaxed the slabs at a cutoff of 570 eV with a shifted 2×2 mesh, and their energies are single points with a shifted 3×3 mesh. rev-vdW-DF2 and vdW-DF2 each relaxed the lowest structure and its references again, with no search of its own (so a looser form may be lower in it) and with the slab scaled to its own lattice, at 510 eV (570 for vdW-DF2). The free adsorbate is in a box, at Γ with 0.01 eV of smearing, relaxed from a conformer that the learned potential OrbMol chose. The DFT code's cutoffs are the middle of a smooth edge, and its single points have its search for lower electronic states. The slab's runs have no spin.", "slab": "The slab was cut from the bulk crystal, with 4 atomic layers. The lowest 2 are held at the bulk's places. Its pattern was then repeated in a wider cell. Its cell has 108 Cu, and one adsorbate on one side, which is 0.67 per nm².", "search": "The learned potential PET-MAD with D3 and another learned potential proposed poses from 240 starts and 64 further moves. DFT took a few steps in 11 trials, and went on to relax 4. The search was for the whole molecule, and didn't look for its reactions, whose products may lie much lower. Starts were put in contact, so a barrier may lie between the gas and a structure here.", "known_errors": "Against 16 measured energies of NH₃ and small organic molecules on Cu, Ag, Au and Pt, r²SCAN+rVV10 failed our check. It missed them by 0.22 eV on average (31% of their mean), always binding too strongly, and changes between like cases by 0.22 eV (42%). The other methods' errors in the energies were 11% in rev-vdW-DF2, 34% in vdW-DF2 and 55% in RPBE (4 cases). None of those adsorbates had Bi. Against the RPA on its own structures, on Cu, Ru, Mo and TiN, r²SCAN+rVV10 bound molecules more strongly by 0.42 eV on average (44%, in 38 cases), and atoms and radicals by 0.45 eV (12%, in 17). rev-vdW-DF2 did so by 21% and 13%. In 70 random cases, two searches that were at least as thorough as this one differed by over 0.05 eV in five (by up to 1.2 eV, or about 50%), and in a sixth only one of them found a minimum with the molecule whole. So a lower structure is missed in a few per cent or more. In 25 cases, 1.3 to 2 times the area moved the energy by 0.02 eV on average (1%), and 0.19 at most. On ten metallic faces two more held layers moved CO's and O's energies by 0.06 eV on average (2%), and by 0.13 at most.", "adsorption_energy_eV": {"r²SCAN+rVV10": -1.89, "rev-vdW-DF2": -1.42, "vdW-DF2": -0.92}, "agreement": "The 3 functionals agree on the sign. They span 0.97 eV, or 51% of r²SCAN+rVV10's value.", "lower_product_from_another_start": {"about": "So in r²SCAN+rVV10 the whole adsorbate is at best metastable. The barrier to this wasn't calculated and may be high, and other products may lie lower.", "binding": "It is split into C12H10Bi (bonded to the surface's Cu) and C6H5 (bonded to the surface's Cu). Within the adsorbate 1 Bi–C bond opened.", "energy_from_the_same_zero_eV": {"r²SCAN+rVV10": -2.73, "rev-vdW-DF2": -1.93, "vdW-DF2": -1.05}}, "log10_of_the_desorption_rate_per_s": {"about": "Only an estimate, which takes the binding energy for the barrier. Its prefactor of 1e16 per second is assumed, and could be off by two or three powers of ten. Each 0.1 eV of error in the energy is about another, and r²SCAN+rVV10 mostly binds too strongly, so the true rate is probably higher, and may lie outside the range. A reaction may come first.", "150 °C": {"r²SCAN+rVV10": -7, "range_over_the_functionals": [-7, 5]}, "300 °C": {"r²SCAN+rVV10": -1, "range_over_the_functionals": [-1, 8]}}, "in_r²SCAN+rVV10": {"geometry": {"about": "A bond here is a distance within 0.4 Å of the sum of two covalent radii, or 0.3 Å with H.", "binding": "Its Bi is bonded to 2 Cu of the surface.", "bonds_to_the_surface": {"adsorbate Bi (which had bonds to 3 C) to surface Cu": {"ang": [2.66, 2.96], "bond_index_ICOBI": [0.22, 0.1]}}, "height_of_its_lowest_Bi_over_the_outermost_Cu_ang": 2.47, "angles_free_and_adsorbed_deg": {"at its bonded Bi": [[93.9, 93.9, 94.0], [99.1, 100.1, 108.7]]}, "largest_move_in_the_slab_but_for_H_ang": {"Cu": 0.05}, "shortest_distance_to_its_periodic_images_ang": 2.76}, "parts_of_the_energy_eV": {"straining_the_slab": 0.02, "straining_the_adsorbate": 0.33, "between_its_periodic_images_without_the_slab": -0.04, "joining_the_two_in_those_shapes": -2.2}, "rVV10's_term_within_the_whole_eV": -1.17, "bader_charges_e": {"net_on_the_adsorbate's_atoms": 0.19, "at_its_closest_bonds_before_and_after": {"adsorbate Bi (which had bonds to 3 C)": [1.01, 1.03], "surface Cu": [-0.03, -0.05]}}, "dipole_of_the_free_adsorbate_debye": 0.2, "work_function_clean_and_covered_eV": [4.94, 3.98], "d_band_centre_of_the_clean_site_from_the_fermi_level_eV": {"Cu": -2.6}, "other_relaxed_structures": [{"binding": "Its Bi is bonded to 1 Cu of the surface.", "closest_bonds": ["adsorbate Bi (which had bonds to 3 C) to surface Cu, 2.62 Å"], "energy_from_the_same_zero_eV": -1.87}], "structure": {"about": "In Å, from the slab's nearest atom, with z along the outward normal.", "cell_ang": [[13.081, 0.0, 0.0], [-6.541, 11.329, 0.0], [0.0, 0.0, 30.0]], "adsorbate": ["Bi 0.80 -0.61 2.47", "C 3.88 0.14 3.12", "C 4.95 1.03 3.22", "C 4.71 2.40 3.33", "C 3.41 2.87 3.37", "C 2.34 1.99 3.27", "C 2.57 0.62 3.15", "H 4.09 -0.92 3.00", "H 5.96 0.65 3.18", "H 5.55 3.09 3.37", "H 3.22 3.94 3.44", "H 1.32 2.38 3.28", "C -0.37 0.29 5.31", "C -1.33 0.75 6.21", "C -2.62 1.02 5.78", "C -2.97 0.83 4.45", "C -2.01 0.37 3.54", "C -0.72 0.10 3.98", "H 0.64 0.08 5.65", "H -1.06 0.90 7.25", "H -3.36 1.38 6.48", "H -3.97 1.05 4.10", "H -2.29 0.24 2.50", "C -0.08 -3.45 3.44", "C -0.03 -4.84 3.58", "C 1.18 -5.51 3.45", "C 2.34 -4.80 3.19", "C 2.29 -3.41 3.03", "C 1.08 -2.74 3.16", "H -1.04 -2.95 3.52", "H -0.95 -5.39 3.77", "H 1.22 -6.59 3.54", "H 3.29 -5.32 3.08", "H 3.21 -2.88 2.79"], "nearest_atoms_of_the_slab": ["Cu 0.00 0.00 0.00", "Cu -2.18 1.26 0.00", "Cu -2.19 -1.27 -0.01", "Cu 2.21 -1.27 -0.05", "Cu 2.20 -3.79 0.01", "Cu 4.39 -2.52 -0.01", "Cu 4.38 0.00 0.01", "Cu -4.36 0.00 0.00", "Cu 0.00 -2.54 -0.02", "Cu 2.20 1.28 -0.02", "Cu 4.38 -5.04 -0.01", "Cu 6.56 1.26 0.00", "Cu 4.38 2.53 0.00", "Cu 2.19 -6.30 0.00", "Cu 0.00 2.53 -0.01", "Cu 0.00 -5.05 0.00", "Cu 6.56 3.78 0.00", "Cu 2.19 3.78 0.00", "Cu 6.56 -1.26 0.00", "Cu -2.18 -3.78 0.00", "Cu 4.37 5.04 0.00"]}}, "as_the_other_functionals_relaxed_it": {"rev-vdW-DF2": {"lattice_longer_by_percent": 1.3, "binding": "Its Bi is bonded to 1 Cu of the surface.", "bond_from_its_Bi_to_Cu_ang": 2.67}, "vdW-DF2": {"lattice_longer_by_percent": 5.4, "binding": "Its Bi is bonded to 1 Cu of the surface.", "bond_from_its_Bi_to_Cu_ang": 2.89}}, "orbital_levels_from_the_vacuum_eV": {"about": "An empty level within 1.2 eV of the vacuum is left out.", "r²SCAN+rVV10": {"free_adsorbate": {"highest_filled": -5.86, "lowest_empty": -1.29}}}, "runs_below": "They are those on the slab with its adsorbate, and any that ran out of memory. The references' had like inputs, and are left out with their warnings. The first steps were stopped after six on purpose, which the DFT code can call a failure.", "run_times": ["relaxations with a learned potential, and not DFT (142 atoms): 63 s on one shared H100.", "search for poses with the learned potential PET-MAD-S 1.6.0 and D3 (142 atoms): 3,888 s on 16 vCPUs (AMD EPYC).", "r²SCAN+rVV10 first steps from several poses in the DFT code, 4 runs (142 atoms): 728 to 3,347 s each on 8 vCPUs (AMD EPYC, Intel Xeon).", "r²SCAN+rVV10 relaxation, 4 runs (142 atoms): 847 to 3,824 s each on 8 vCPUs (AMD EPYC).", "r²SCAN+rVV10 single point, 3 runs (142 atoms): 367 to 1,089 s each on 16 vCPUs (AMD EPYC).", "rev-vdW-DF2 relaxation, 2 runs (142 atoms): 666 to 986 s each on 8 vCPUs (AMD EPYC).", "rev-vdW-DF2 single point, 2 runs (142 atoms): 76 to 142 s each on 32 vCPUs (AMD EPYC, Intel Xeon).", "run in the DFT code that needed more memory, 2 runs: 147 to 159 s each on 8 vCPUs (AMD EPYC).", "vdW-DF2 relaxation, 2 runs (142 atoms): 1,794 to 2,814 s each on 16 vCPUs (Intel Xeon).", "vdW-DF2 single point, 2 runs (142 atoms): 94 to 301 s each on 32 vCPUs (AMD EPYC, Intel Xeon)."]}